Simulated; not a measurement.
{"material": "amorphous Si₀.₈Al₀.₂O₁.₉ on InGaAs₂", "family": "amorphous insulators on silicon, germanium and other cubic channels", "design": {"channel": "InGaAs2", "host": "Si", "guest": "Al", "share": 0.2, "nitrogen": 0}, "what": "one periodic stack of amorphous Si₀.₈Al₀.₂O₁.₉ and InGaAs₂(001), with two interfaces", "formula": "Al12Ga24In24As40O126Si48", "method": "A stack is periodic, with two abrupt interfaces on InGaAs₂(001), and has no native oxide, interlayer, hydrogen or fixed charge. Both of the channel's faces end in Ga and In. The insulator has just enough extra anions to take the electrons of the faces' cut bonds. The channel is an unstrained, ordered cell of eight atoms, and not a random alloy. The insulator was melted and quenched between the faces by the learned potential PET-MAD, with every mass set to 25 u, under restraints that keep the channel whole, its back bonds free of anions, the anions apart and the film unpolarised. Then r²SCAN relaxed it for up to about eight steps at one k-point, with the channel's inner planes held, and lined up the two sides by the potentials at their atoms. The insulator's edges are medians over 6 cells of the glass alone, which PET-MAD quenched and r²SCAN relaxed. They are from PBE0 with 1/ε∞ of exact exchange, in one snapshot of PET-MAD's zero-point and 300 K vibrations. The channel's edges are HSE06's at r²SCAN's lattice, with the valence edge raised as spin–orbit coupling raises r²SCAN's. The code is our DFT code, but for the channel's lattice and spin–orbit shift and the glass's ε∞, which are VASP's.", "check_against_measurements": {"summary": "This method failed its check, against internal photoemission from one group on 12 channels and photoemission from seven groups on silicon. Between channels, a change in the insulator's conduction edge over the channel's valence edge was 0.68 eV off (root mean square), where 0.5 was allowed and predicting no change gives 0.70. A change of insulator was 0.69 eV off for electrons, against 0.64, and 0.87 for holes, against 0.92. Without silica, both were about twice as far off as predicting no change. Against internal photoemission, the conduction edges of insulators other than silica lay 0.5 eV too low on silicon, on average, and 0.5 eV too high on germanium. Barriers for holes were 0.7 eV too high on average, and Al₂O₃'s and HfO₂'s on silicon 0.9 to 2.3 eV too high. Nine of the alloy channels weren't compared, SiGe among them. The channel's gap, which the barrier for electrons subtracts, is unchecked, as are the density, the permittivity and the bonds.", "properties": {}}, "caveats": ["The potential feels no long-range field, and it sets where the ions near the interface end up, and so the interface's dipole. Melting eight pairs again in r²SCAN moved their mean barriers by up to 0.7 eV, and the standard errors leave that out.", "A stack has a gap if r²SCAN gives it over 0.3 eV at its one k-point. The others are averaged in, and the mean is unsound if they are the majority.", "By our own rule, a cell is partly crystallised if its cations' strongest Bragg peak is over half a perfect crystal's. Glassy ones have 0.15 to 0.4 of it, and some lie between.", "The hybrid's gaps of these glasses can miss those of real films by about 2 eV either way. Silica's is 9.9 eV against a measured 8.9 (Afanas'ev and Stesmans, 2000)."], "this_stack": {"electron_barrier_ev": 4.447, "hole_barrier_ev": 4.01, "r2scan_gap_at_one_k_point_ev": 1.351}, "mean_of_all_stacks": {"electron_barrier_ev": 4.375, "hole_barrier_ev": 4.082, "percent_with_a_gap": 100.0}, "partly_crystallised": false, "strongest_bragg_peak_of_the_cations": 0.154, "mean_atom_of_the_channel_faces": {"bonds_to_insulator_anions": 2.062, "bonds_to_insulator_cations": 0.062, "bonds_along_the_face": 0.0, "share_with_under_four_bonds": 0.0}, "largest_force_left_ev_angstrom": 0.056, "quench_ps": 13.8, "structure_from_learned_potential": {"lattice_angstrom": [[11.782, 0.0, 0.0], [0.0, 11.782, 0.0], [0.0, 0.0, 35.054]], "sites_fractional": [["Ga", 0.0283, 0.0448, 0.4219], ["In", 0.2327, 0.2409, 0.3975], ["Ga", 0.0141, 0.4796, 0.4354], ["In", 0.2192, 0.729, 0.4296], ["Ga", 0.5171, 0.0053, 0.4177], ["In", 0.7082, 0.2308, 0.4198], ["Ga", 0.5094, 0.5008, 0.4047], ["In", 0.7348, 0.7259, 0.4102], ["As", 0.0949, 0.3912, 0.3749], ["As", 0.3935, 0.1183, 0.3737], ["As", 0.1206, 0.8828, 0.3828], ["As", 0.372, 0.6343, 0.3793], ["As", 0.6269, 0.3716, 0.3695], ["As", 0.882, 0.1334, 0.3815], ["As", 0.6113, 0.8712, 0.3746], ["As", 0.9059, 0.6252, 0.3804], ["Ga", 0.9924, 0.2489, 0.3357], ["In", 0.25, 0.9934, 0.3351], ["Ga", 0.0008, 0.7564, 0.3371], ["In", 0.249, 0.5039, 0.3354], ["Ga", 0.5024, 0.2513, 0.3328], ["In", 0.7547, 0.0012, 0.3373], ["Ga", 0.4946, 0.7478, 0.335], ["In", 0.7654, 0.5117, 0.3355], ["As", 0.1151, 0.125, 0.2941], ["As", 0.385, 0.375, 0.2941], ["As", 0.1151, 0.625, 0.2941], ["As", 0.385, 0.875, 0.2941], ["As", 0.6151, 0.125, 0.2941], ["As", 0.885, 0.375, 0.2941], ["As", 0.6151, 0.625, 0.2941], ["As", 0.885, 0.875, 0.2941], ["Ga", 0.0, 0.0, 0.2521], ["In", 0.25, 0.25, 0.2521], ["Ga", 0.0, 0.5, 0.2521], ["In", 0.25, 0.75, 0.2521], ["Ga", 0.5, 0.0, 0.2521], ["In", 0.75, 0.25, 0.2521], ["Ga", 0.5, 0.5, 0.2521], ["In", 0.75, 0.75, 0.2521], ["As", 0.1151, 0.375, 0.2101], ["As", 0.385, 0.125, 0.2101], ["As", 0.1151, 0.875, 0.2101], ["As", 0.385, 0.625, 0.2101], ["As", 0.6151, 0.375, 0.2101], ["As", 0.885, 0.125, 0.2101], ["As", 0.6151, 0.875, 0.2101], ["As", 0.885, 0.625, 0.2101], ["Ga", 0.0, 0.25, 0.1681], ["In", 0.25, 0.0, 0.1681], ["Ga", 0.0, 0.75, 0.1681], ["In", 0.25, 0.5, 0.1681], ["Ga", 0.5, 0.25, 0.1681], ["In", 0.75, 0.0, 0.1681], ["Ga", 0.5, 0.75, 0.1681], ["In", 0.75, 0.5, 0.1681], ["As", 0.1151, 0.125, 0.126], ["As", 0.385, 0.375, 0.126], ["As", 0.1151, 0.625, 0.126], ["As", 0.385, 0.875, 0.126], ["As", 0.6151, 0.125, 0.126], ["As", 0.885, 0.375, 0.126], ["As", 0.6151, 0.625, 0.126], ["As", 0.885, 0.875, 0.126], ["Ga", 0.0014, 0.9999, 0.084], ["In", 0.2442, 0.2604, 0.0832], ["Ga", 0.9947, 0.5054, 0.0822], ["In", 0.2513, 0.7506, 0.0845], ["Ga", 0.4977, 0.0009, 0.0844], ["In", 0.7558, 0.2466, 0.0821], ["Ga", 0.5012, 0.4944, 0.0853], ["In", 0.7517, 0.7506, 0.0846], ["As", 0.1098, 0.3846, 0.038], ["As", 0.3839, 0.13, 0.0455], ["As", 0.1252, 0.8833, 0.0428], ["As", 0.3794, 0.6134, 0.045], ["As", 0.6168, 0.378, 0.0422], ["As", 0.9034, 0.1294, 0.0394], ["As", 0.6087, 0.8637, 0.0409], ["As", 0.8883, 0.6418, 0.0391], ["Ga", 0.0405, 0.2485, 0.9887], ["In", 0.2352, 0.0329, 0.0012], ["Ga", 0.0213, 0.7641, 0.9979], ["In", 0.2297, 0.5262, 0.9966], ["Ga", 0.5116, 0.2314, 0.0041], ["In", 0.7565, 0.9955, 0.0095], ["Ga", 0.4978, 0.7223, 0.0027], ["In", 0.7308, 0.5259, 0.0025], ["O", 0.1614, 0.0506, 0.6521], ["Al", 0.4912, 0.7447, 0.7368], ["O", 0.5919, 0.2062, 0.8236], ["Si", 0.8617, 0.3692, 0.9421], ["O", 0.2709, 0.2944, 0.4532], ["O", 0.5912, 0.1335, 0.7527], ["O", 0.1749, 0.2953, 0.5995], ["Al", 0.3466, 0.5715, 0.6565], ["O", 0.0383, 0.7405, 0.9059], ["O", 0.7051, 0.7279, 0.4749], ["Si", 0.6941, 0.4447, 0.8855], ["Si", 0.4228, 0.8132, 0.6605], ["O", 0.3576, 0.9893, 0.964], ["Si", 0.1991, 0.0097, 0.7426], ["Si", 0.5676, 0.5411, 0.6959], ["O", 0.5002, 0.2615, 0.6994], ["O", 0.9538, 0.9798, 0.6583], ["O", 0.8472, 0.8824, 0.8991], ["Si", 0.4619, 0.2262, 0.8359], ["O", 0.8239, 0.9083, 0.4826], ["O", 0.6093, 0.5993, 0.431], ["O", 0.1356, 0.6705, 0.7925], ["O", 0.3655, 0.1332, 0.6466], ["Si", 0.0448, 0.5641, 0.5734], ["O", 0.1876, 0.0478, 0.8436], ["O", 0.7, 0.3979, 0.6491], ["O", 0.5911, 0.6168, 0.9743], ["O", 0.6289, 0.089, 0.4353], ["Si", 0.4505, 0.1838, 0.5329], ["O", 0.8767, 0.3959, 0.5164], ["O", 0.937, 0.0733, 0.5174], ["O", 0.4881, 0.8037, 0.7809], ["Si", 0.6374, 0.1075, 0.7948], ["O", 0.2965, 0.0267, 0.7104], ["O", 0.7482, 0.9143, 0.6373], ["O", 0.6012, 0.0616, 0.6816], ["Si", 0.9682, 0.1008, 0.5621], ["O", 0.1702, 0.5447, 0.548], ["Si", 0.0485, 0.0628, 0.6776], ["Al", 0.1966, 0.1924, 0.5658], ["Si", 0.62, 0.6142, 0.4774], ["O", 0.6832, 0.5668, 0.9069], ["Si", 0.7172, 0.713, 0.7627], ["Al", 0.9292, 0.7195, 0.7173], ["O", 0.4209, 0.349, 0.8194], ["Si", 0.7065, 0.1656, 0.953], ["O", 0.7744, 0.1107, 0.7962], ["O", 0.2422, 0.4804, 0.8029], ["Si", 0.5585, 0.8582, 0.8912], ["O", 0.5614, 0.8023, 0.8498], ["O", 0.0214, 0.7971, 0.7443], ["O", 0.134, 0.1414, 0.9746], ["O", 0.838, 0.6669, 0.7505], ["Si", 0.3861, 0.7054, 0.5158], ["Si", 0.9482, 0.9505, 0.4982], ["Si", 0.9418, 0.3567, 0.7868], ["O", 0.4779, 0.3001, 0.6241], ["O", 0.4048, 0.8398, 0.5217], ["O", 0.5021, 0.6488, 0.4974], ["O", 0.9691, 0.6512, 0.5476], ["Si", 0.4327, 0.3292, 0.6672], ["O", 0.6143, 0.8991, 0.5111], ["O", 0.3446, 0.9156, 0.6442], ["O", 0.207, 0.8877, 0.7642], ["O", 0.9757, 0.0466, 0.8227], ["O", 0.8105, 0.3812, 0.899], ["O", 0.469, 0.2781, 0.957], ["O", 0.031, 0.95, 0.4623], ["Al", 0.9219, 0.657, 0.6403], ["Si", 0.1468, 0.2698, 0.4759], ["O", 0.6034, 0.4926, 0.591], ["Si", 0.0717, 0.9745, 0.8451], ["O", 0.9891, 0.8616, 0.5312], ["Al", 0.7152, 0.4842, 0.7944], ["O", 0.4519, 0.9216, 0.4555], ["O", 0.2737, 0.6868, 0.4878], ["O", 0.712, 0.8146, 0.7937], ["O", 0.0857, 0.406, 0.6775], ["O", 0.0986, 0.0824, 0.5715], ["O", 0.3117, 0.4712, 0.4928], ["O", 0.0452, 0.9559, 0.8901], ["O", 0.8137, 0.5787, 0.6183], ["Si", 0.1257, 0.5347, 0.7871], ["Si", 0.1598, 0.7167, 0.9267], ["O", 0.0052, 0.1963, 0.6793], ["Si", 0.2937, 0.3887, 0.8323], ["O", 0.2166, 0.272, 0.8297], ["Si", 0.7748, 0.9991, 0.8985], ["Si", 0.5215, 0.267, 0.9152], ["Si", 0.3753, 0.3679, 0.4733], ["O", 0.7761, 0.2772, 0.9638], ["O", 0.7841, 0.3828, 0.5836], ["O", 0.8856, 0.0194, 0.5878], ["O", 0.9194, 0.8053, 0.6041], ["O", 0.3987, 0.6953, 0.6394], ["O", 0.3578, 0.6461, 0.5563], ["O", 0.4028, 0.7663, 0.9657], ["O", 0.7842, 0.0519, 0.9434], ["Si", 0.7251, 0.4757, 0.6115], ["O", 0.8644, 0.4782, 0.4475], ["O", 0.5875, 0.9893, 0.8096], ["O", 0.7196, 0.2386, 0.7032], ["O", 0.0016, 0.6189, 0.6864], ["O", 0.6482, 0.7671, 0.7246], ["O", 0.382, 0.1286, 0.8177], ["O", 0.2255, 0.837, 0.9301], ["Si", 0.3563, 0.8734, 0.9411], ["O", 0.4619, 0.4048, 0.4412], ["O", 0.55, 0.046, 0.6031], ["O", 0.1026, 0.1791, 0.4422], ["Si", 0.245, 0.1412, 0.8161], ["O", 0.0502, 0.6181, 0.6148], ["O", 0.4573, 0.5883, 0.9096], ["O", 0.8183, 0.0991, 0.87], ["Si", 0.6009, 0.1684, 0.7086], ["O", 0.6943, 0.4544, 0.8406], ["O", 0.5616, 0.8414, 0.6536], ["Al", 0.4532, 0.153, 0.6072], ["O", 0.6351, 0.6225, 0.6673], ["O", 0.6029, 0.7648, 0.9214], ["O", 0.1057, 0.5154, 0.7418], ["O", 0.0027, 0.3057, 0.7472], ["O", 0.6448, 0.9651, 0.8915], ["O", 0.0736, 0.8565, 0.8213], ["O", 0.8504, 0.4871, 0.9639], ["O", 0.3496, 0.1616, 0.5656], ["O", 0.9682, 0.8652, 0.9615], ["O", 0.1092, 0.5991, 0.4521], ["Si", 0.7298, 0.8342, 0.5047], ["O", 0.3088, 0.4441, 0.8742], ["O", 0.3058, 0.4703, 0.9493], ["O", 0.2352, 0.6299, 0.9027], ["O", 0.8205, 0.4061, 0.7741], ["Si", 0.7398, 0.3687, 0.6917], ["Si", 0.4845, 0.9334, 0.5003], ["Si", 0.9759, 0.8615, 0.915], ["Si", 0.578, 0.6309, 0.9268], ["Si", 0.9901, 0.316, 0.7013], ["O", 0.467, 0.4714, 0.6691], ["Si", 0.9162, 0.7752, 0.5573], ["O", 0.1292, 0.6685, 0.9707], ["O", 0.483, 0.6012, 0.725], ["O", 0.9987, 0.4378, 0.5749], ["O", 0.6508, 0.6049, 0.7797], ["Al", 0.6863, 0.7614, 0.6736], ["O", 0.7844, 0.783, 0.5435], ["O", 0.3883, 0.4257, 0.5617], ["O", 0.4703, 0.0617, 0.5142], ["O", 0.2993, 0.3431, 0.6715], ["O", 0.4296, 0.2733, 0.4997], ["O", 0.2289, 0.5813, 0.6846], ["O", 0.1717, 0.2278, 0.5173], ["O", 0.8761, 0.3871, 0.6926], ["Si", 0.8957, 0.359, 0.56], ["O", 0.9856, 0.3146, 0.9457], ["Al", 0.6127, 0.9813, 0.6406], ["O", 0.0899, 0.3973, 0.4757], ["Si", 0.1098, 0.5376, 0.6974], ["Al", 0.5162, 0.3783, 0.5813], ["O", 0.9231, 0.2589, 0.8193], ["O", 0.2056, 0.1142, 0.7728], ["O", 0.4394, 0.2221, 0.8817], ["O", 0.6358, 0.1291, 0.9911], ["O", 0.7295, 0.3066, 0.4699], ["Al", 0.198, 0.3744, 0.638], ["O", 0.9307, 0.2305, 0.5667], ["O", 0.0767, 0.0232, 0.7205], ["O", 0.544, 0.2426, 0.5602], ["Si", 0.872, 0.1325, 0.8279], ["Si", 0.5845, 0.8527, 0.8079], ["O", 0.4038, 0.8102, 0.7053], ["Al", 0.1877, 0.5473, 0.4925], ["O", 0.6908, 0.5127, 0.496], ["O", 0.6273, 0.178, 0.9166], ["Si", 0.2946, 0.0307, 0.6639], ["Si", 0.3036, 0.5266, 0.5704], ["O", 0.4307, 0.8921, 0.9024], ["O", 0.0208, 0.4592, 0.8044], ["O", 0.6555, 0.4515, 0.7168], ["Si", 0.7903, 0.4208, 0.4819], ["O", 0.2694, 0.5082, 0.616], ["Si", 0.33, 0.5307, 0.9095], ["Si", 0.8763, 0.934, 0.6235], ["O", 0.843, 0.7466, 0.6751], ["O", 0.5794, 0.3823, 0.9001], ["Si", 0.1072, 0.8019, 0.78]]}, "structure_after_r2scan": {"lattice_angstrom": [[11.782, 0.0, 0.0], [0.0, 11.782, 0.0], [0.0, 0.0, 35.054]], "sites_fractional": [["Ga", 0.0281, 0.0409, 0.4244], ["In", 0.2342, 0.2347, 0.4009], ["Ga", 0.0162, 0.4779, 0.4368], ["In", 0.2233, 0.7247, 0.4319], ["Ga", 0.5208, 0.9987, 0.4201], ["In", 0.7084, 0.2252, 0.4201], ["Ga", 0.5094, 0.4932, 0.4069], ["In", 0.7325, 0.7186, 0.4126], ["As", 0.0984, 0.3851, 0.377], ["As", 0.3957, 0.1153, 0.3759], ["As", 0.1215, 0.8793, 0.3848], ["As", 0.375, 0.6317, 0.3811], ["As", 0.627, 0.3685, 0.37], ["As", 0.8838, 0.1312, 0.3826], ["As", 0.6127, 0.8659, 0.3758], ["As", 0.9054, 0.6238, 0.3816], ["Ga", 0.9927, 0.2477, 0.3362], ["In", 0.2498, 0.9929, 0.3364], ["Ga", 0.0003, 0.7555, 0.3377], ["In", 0.2493, 0.503, 0.3366], ["Ga", 0.5005, 0.2499, 0.3335], ["In", 0.7546, 0.0, 0.3381], ["Ga", 0.4937, 0.7461, 0.3353], ["In", 0.7643, 0.5105, 0.3361], ["As", 0.1151, 0.125, 0.2941], ["As", 0.385, 0.375, 0.2941], ["As", 0.1151, 0.625, 0.2941], ["As", 0.385, 0.875, 0.2941], ["As", 0.6151, 0.125, 0.2941], ["As", 0.885, 0.375, 0.2941], ["As", 0.6151, 0.625, 0.2941], ["As", 0.885, 0.875, 0.2941], ["Ga", 0.0, 0.0, 0.2521], ["In", 0.25, 0.25, 0.2521], ["Ga", 0.0, 0.5, 0.2521], ["In", 0.25, 0.75, 0.2521], ["Ga", 0.5, 0.0, 0.2521], ["In", 0.75, 0.25, 0.2521], ["Ga", 0.5, 0.5, 0.2521], ["In", 0.75, 0.75, 0.2521], ["As", 0.1151, 0.375, 0.2101], ["As", 0.385, 0.125, 0.2101], ["As", 0.1151, 0.875, 0.2101], ["As", 0.385, 0.625, 0.2101], ["As", 0.6151, 0.375, 0.2101], ["As", 0.885, 0.125, 0.2101], ["As", 0.6151, 0.875, 0.2101], ["As", 0.885, 0.625, 0.2101], ["Ga", 0.0, 0.25, 0.1681], ["In", 0.25, 0.0, 0.1681], ["Ga", 0.0, 0.75, 0.1681], ["In", 0.25, 0.5, 0.1681], ["Ga", 0.5, 0.25, 0.1681], ["In", 0.75, 0.0, 0.1681], ["Ga", 0.5, 0.75, 0.1681], ["In", 0.75, 0.5, 0.1681], ["As", 0.1151, 0.125, 0.126], ["As", 0.385, 0.375, 0.126], ["As", 0.1151, 0.625, 0.126], ["As", 0.385, 0.875, 0.126], ["As", 0.6151, 0.125, 0.126], ["As", 0.885, 0.375, 0.126], ["As", 0.6151, 0.625, 0.126], ["As", 0.885, 0.875, 0.126], ["Ga", 0.0016, 0.0004, 0.0838], ["In", 0.2427, 0.261, 0.0834], ["Ga", 0.9946, 0.5051, 0.0824], ["In", 0.2504, 0.7513, 0.0844], ["Ga", 0.4995, 0.9985, 0.0845], ["In", 0.7546, 0.2472, 0.082], ["Ga", 0.5007, 0.4947, 0.0855], ["In", 0.7498, 0.752, 0.0845], ["As", 0.1067, 0.3835, 0.0383], ["As", 0.3806, 0.1252, 0.0471], ["As", 0.1244, 0.8835, 0.0426], ["As", 0.3773, 0.612, 0.0456], ["As", 0.6132, 0.3766, 0.0424], ["As", 0.9022, 0.13, 0.0394], ["As", 0.6072, 0.8627, 0.0397], ["As", 0.8867, 0.64, 0.0399], ["Ga", 0.0328, 0.2448, 0.9896], ["In", 0.2348, 0.0326, 0.0007], ["Ga", 0.017, 0.7622, 0.9995], ["In", 0.2276, 0.5261, 0.9975], ["Ga", 0.5084, 0.226, 0.0064], ["In", 0.7619, 0.9889, 0.0084], ["Ga", 0.4938, 0.72, 0.0026], ["In", 0.7273, 0.5257, 0.0035], ["O", 0.1598, 0.0451, 0.6559], ["Al", 0.4948, 0.7376, 0.7405], ["O", 0.5883, 0.1995, 0.8254], ["Si", 0.8554, 0.3693, 0.9434], ["O", 0.2701, 0.2778, 0.4578], ["O", 0.5884, 0.1213, 0.7548], ["O", 0.1741, 0.2876, 0.6035], ["Al", 0.3477, 0.5638, 0.6592], ["O", 0.0285, 0.7382, 0.9087], ["O", 0.7044, 0.7231, 0.4777], ["Si", 0.6832, 0.4415, 0.888], ["Si", 0.4226, 0.8072, 0.6649], ["O", 0.3536, 0.9892, 0.9623], ["Si", 0.1974, 0.0044, 0.746], ["Si", 0.5684, 0.5353, 0.6985], ["O", 0.5019, 0.2544, 0.7024], ["O", 0.9527, 0.9712, 0.6618], ["O", 0.8382, 0.8816, 0.9015], ["Si", 0.459, 0.2215, 0.8379], ["O", 0.8263, 0.9015, 0.4856], ["O", 0.6102, 0.5883, 0.4349], ["O", 0.1342, 0.6664, 0.7964], ["O", 0.3657, 0.1246, 0.6495], ["Si", 0.0461, 0.5529, 0.575], ["O", 0.1823, 0.0443, 0.8468], ["O", 0.7034, 0.3866, 0.6517], ["O", 0.5842, 0.6105, 0.9748], ["O", 0.6318, 0.0838, 0.4378], ["Si", 0.4504, 0.1762, 0.5355], ["O", 0.8729, 0.3695, 0.5172], ["O", 0.9371, 0.0661, 0.5211], ["O", 0.4942, 0.7962, 0.7847], ["Si", 0.6364, 0.1014, 0.7971], ["O", 0.295, 0.0213, 0.7139], ["O", 0.7484, 0.9029, 0.6401], ["O", 0.6079, 0.0578, 0.6832], ["Si", 0.9689, 0.0917, 0.5658], ["O", 0.1727, 0.5342, 0.5505], ["Si", 0.0463, 0.0558, 0.6812], ["Al", 0.1949, 0.1866, 0.5691], ["Si", 0.6231, 0.6069, 0.481], ["O", 0.6769, 0.5692, 0.9058], ["Si", 0.7215, 0.7049, 0.7654], ["Al", 0.931, 0.7116, 0.7195], ["O", 0.4179, 0.3433, 0.8207], ["Si", 0.7022, 0.1671, 0.9558], ["O", 0.7732, 0.1107, 0.7977], ["O", 0.2404, 0.4754, 0.8046], ["Si", 0.5563, 0.8554, 0.8938], ["O", 0.5724, 0.7963, 0.8532], ["O", 0.0207, 0.79, 0.7473], ["O", 0.1327, 0.1434, 0.9759], ["O", 0.8406, 0.6568, 0.7525], ["Si", 0.3883, 0.6962, 0.5187], ["Si", 0.9503, 0.9445, 0.5011], ["Si", 0.9407, 0.3528, 0.7905], ["O", 0.478, 0.2918, 0.6272], ["O", 0.4088, 0.8305, 0.5246], ["O", 0.505, 0.6387, 0.5013], ["O", 0.9725, 0.6439, 0.5501], ["Si", 0.4339, 0.322, 0.6702], ["O", 0.6173, 0.8942, 0.515], ["O", 0.3409, 0.9071, 0.6488], ["O", 0.2054, 0.883, 0.768], ["O", 0.9704, 0.0415, 0.8252], ["O", 0.8011, 0.3798, 0.9008], ["O", 0.4567, 0.2676, 0.96], ["O", 0.033, 0.9469, 0.4652], ["Al", 0.9236, 0.6466, 0.6425], ["Si", 0.1431, 0.2649, 0.4794], ["O", 0.6024, 0.4836, 0.595], ["Si", 0.0667, 0.9707, 0.8478], ["O", 0.9917, 0.8552, 0.534], ["Al", 0.7092, 0.4748, 0.798], ["O", 0.4582, 0.9132, 0.4583], ["O", 0.2775, 0.6767, 0.4905], ["O", 0.7188, 0.8076, 0.7961], ["O", 0.0869, 0.3979, 0.6815], ["O", 0.0998, 0.0741, 0.575], ["O", 0.316, 0.4615, 0.4942], ["O", 0.0377, 0.9532, 0.8928], ["O", 0.8146, 0.5682, 0.6214], ["Si", 0.1232, 0.5311, 0.7901], ["Si", 0.1523, 0.7144, 0.9279], ["O", 0.0025, 0.1891, 0.6835], ["Si", 0.2918, 0.3842, 0.8341], ["O", 0.2145, 0.2676, 0.8325], ["Si", 0.768, 0.9998, 0.9008], ["Si", 0.5143, 0.2655, 0.9187], ["Si", 0.376, 0.3559, 0.4747], ["O", 0.7706, 0.2794, 0.9666], ["O", 0.7826, 0.3759, 0.5849], ["O", 0.887, 0.0081, 0.5911], ["O", 0.9223, 0.7952, 0.6071], ["O", 0.3989, 0.6894, 0.6438], ["O", 0.3595, 0.6372, 0.5594], ["O", 0.3924, 0.7663, 0.968], ["O", 0.7818, 0.0548, 0.9452], ["Si", 0.7259, 0.466, 0.6141], ["O", 0.869, 0.4764, 0.4519], ["O", 0.5936, 0.9821, 0.8133], ["O", 0.7211, 0.234, 0.7082], ["O", 0.0047, 0.6129, 0.6883], ["O", 0.6512, 0.7589, 0.7276], ["O", 0.3785, 0.122, 0.8214], ["O", 0.2188, 0.8343, 0.9306], ["Si", 0.3498, 0.8704, 0.9411], ["O", 0.4526, 0.3883, 0.4392], ["O", 0.5475, 0.036, 0.606], ["O", 0.0929, 0.1787, 0.4458], ["Si", 0.2417, 0.1364, 0.8193], ["O", 0.0504, 0.6019, 0.6172], ["O", 0.4507, 0.5935, 0.9099], ["O", 0.8116, 0.0979, 0.8718], ["Si", 0.6031, 0.1618, 0.7113], ["O", 0.6747, 0.4393, 0.8429], ["O", 0.5609, 0.836, 0.658], ["Al", 0.4527, 0.1448, 0.6097], ["O", 0.6352, 0.6164, 0.6698], ["O", 0.5983, 0.7651, 0.9256], ["O", 0.1015, 0.5136, 0.745], ["O", 0.0021, 0.301, 0.7511], ["O", 0.6367, 0.9666, 0.896], ["O", 0.0695, 0.8521, 0.8245], ["O", 0.8461, 0.4887, 0.9645], ["O", 0.3481, 0.1561, 0.5681], ["O", 0.958, 0.8645, 0.9641], ["O", 0.1138, 0.5948, 0.4536], ["Si", 0.732, 0.8281, 0.5077], ["O", 0.3075, 0.4421, 0.8756], ["O", 0.3066, 0.4705, 0.9507], ["O", 0.226, 0.6253, 0.9042], ["O", 0.8183, 0.4012, 0.7785], ["Si", 0.7412, 0.3626, 0.6948], ["Si", 0.4872, 0.9252, 0.5032], ["Si", 0.9668, 0.8597, 0.9174], ["Si", 0.5728, 0.63, 0.9275], ["Si", 0.9901, 0.3096, 0.7051], ["O", 0.4676, 0.4643, 0.6723], ["Si", 0.9195, 0.7676, 0.5598], ["O", 0.125, 0.668, 0.9723], ["O", 0.4855, 0.5946, 0.7282], ["O", 0.9974, 0.428, 0.5737], ["O", 0.6534, 0.5995, 0.7836], ["Al", 0.6881, 0.7548, 0.6761], ["O", 0.7873, 0.7755, 0.5463], ["O", 0.3884, 0.4162, 0.5646], ["O", 0.4681, 0.0532, 0.5172], ["O", 0.3006, 0.3348, 0.6749], ["O", 0.4364, 0.2669, 0.5021], ["O", 0.2317, 0.57, 0.6881], ["O", 0.1641, 0.2259, 0.5215], ["O", 0.8772, 0.3824, 0.6964], ["Si", 0.8938, 0.3462, 0.5617], ["O", 0.9787, 0.3131, 0.947], ["Al", 0.6134, 0.9731, 0.6432], ["O", 0.0954, 0.3968, 0.478], ["Si", 0.1106, 0.5304, 0.7004], ["Al", 0.5162, 0.3694, 0.5844], ["O", 0.923, 0.2555, 0.8231], ["O", 0.2032, 0.1095, 0.7759], ["O", 0.4378, 0.2232, 0.8836], ["O", 0.635, 0.1274, 0.9941], ["O", 0.7175, 0.3114, 0.4687], ["Al", 0.1993, 0.3673, 0.6415], ["O", 0.9288, 0.2198, 0.5727], ["O", 0.0749, 0.0163, 0.7241], ["O", 0.5429, 0.2326, 0.5638], ["Si", 0.8689, 0.1299, 0.8301], ["Si", 0.592, 0.8456, 0.8109], ["O", 0.4052, 0.8038, 0.7098], ["Al", 0.1905, 0.5357, 0.4935], ["O", 0.6977, 0.5099, 0.5007], ["O", 0.6226, 0.1795, 0.9196], ["Si", 0.2929, 0.0245, 0.6673], ["Si", 0.3041, 0.5177, 0.573], ["O", 0.4251, 0.8823, 0.9023], ["O", 0.019, 0.456, 0.8079], ["O", 0.657, 0.4465, 0.7193], ["Si", 0.7901, 0.4146, 0.4839], ["O", 0.2717, 0.5002, 0.6189], ["Si", 0.3258, 0.5306, 0.9104], ["Si", 0.8776, 0.9228, 0.6267], ["O", 0.8443, 0.7375, 0.6774], ["O", 0.5719, 0.3857, 0.908], ["Si", 0.1049, 0.7971, 0.7833]]}, "definitions": "The barrier for holes is the channel's valence edge less the insulator's, and that for electrons is the insulator's conduction edge less the channel's. By our own rule, the glass's valence edge passes over one filled level for every 20 anions, which in oxides usually puts it 0.2 to 0.7 eV under the highest, and with nitrogen can put it further. Its conduction edge passes over up to as many empty levels that are spread over fewer than ten atoms.", "run_times": ["r²SCAN and HSE06 on the channel's crystal in our DFT code (8 atoms): 279 s on 16 vCPUs (AMD EPYC).", "melt, quench and vibrations of the glass with PET-MAD, 6 runs (116 atoms): 2,184 to 2,346 s each on 4 vCPUs (AMD EPYC).", "r²SCAN relaxation of the glass in our DFT code, 6 runs (116 atoms): 107 to 225 s each on 16 vCPUs (AMD EPYC, Intel Xeon).", "levels of the glass in our DFT code, once with HSE06 and twice with dielectric-dependent PBE0, 6 runs (116 atoms): 189 to 423 s each on 16 vCPUs (AMD EPYC).", "melt and quench of the insulator on the channel with PET-MAD, 10 runs (274 atoms): 495 to 1,045 s each on 16 vCPUs (AMD EPYC, Intel Xeon).", "r²SCAN relaxation of the stack in our DFT code, 10 runs (274 atoms): 295 to 503 s each on 16 vCPUs (AMD EPYC, Intel Xeon)."]}